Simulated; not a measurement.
{"formula": "Pd2AgSb", "space_group": "Fm-3m", "property": "relaxed structure and formation energy", "method": {"name": "r²SCAN", "program": "dft", "known_error": "On compounds other than oxides and halides in our tests, it missed measured formation enthalpies by 0.06 eV per atom and volumes by 1.6% on average. Its competing phases and elements may have used any of our builds. Put on one zero, their energies agreed within 0.13 meV per atom in nine of ten, but about one magnetic run in fifty ended in another state."}, "notes": ["A learned potential took the relaxation's first steps, and DFT finished it. No distortion of lower symmetry was looked for, except any that an order of spins or orbitals brings, so the crystal may be unstable against one.", "The values with spin–orbit coupling rest on a further run, with no atom moved. All the others leave it out.", "The hull is built from a list of measured and predicted phases of these elements, in the same method. Most of those were relaxed by a learned potential and then loosely by DFT, which in a few left the potential's cell as it was.", "In our tests the cohesive energies of 22 transition metals missed by 0.4 eV per atom on average, and a compound carries its elements' errors in proportion.", "The states at the Fermi level are averaged over about 0.1 eV.", "The formation energy is relative to fcc Pd (ferromagnetic in r²SCAN, unlike the real metal; the moments lower that metal by about 10 meV per Pd atom), fcc Ag and rhombohedral Sb.", "Our list of phases has no other structure of this formula, so none was compared."], "structure": {"cell": {"a": 6.496}, "sites": [["Pd", "8c", 0.25, 0.25, 0.25], ["Ag", "4a", 0, 0, 0], ["Sb", "4b", 0.5, 0.5, 0.5]], "relaxed_in": "r²SCAN", "before_relaxation": {"source": "a calculated one from the Alexandria database", "space_group": "Fm-3m", "cell": {"a": 6.551}, "sites": [["Pd", "8c", 0.25, 0.25, 0.25], ["Ag", "4a", 0, 0, 0], ["Sb", "4b", 0.5, 0.5, 0.5]]}}, "values": {"formation_energy_eV_per_atom": -0.292, "energy_above_hull_meV_per_atom": 43, "cohesive_energy_eV_per_atom": 3.7, "band_gap_eV": 0.0, "states_at_fermi_level_per_eV_per_atom": 0.48, "unenhanced_sommerfeld_coefficient_mJ_per_K2_per_mol_of_atoms": 1.13, "density_g_per_cm3": 10.72, "volume_Å3_per_atom": 17.14, "magnetic_order": "none", "formation_energy_with_spin_orbit_eV_per_atom": -0.283, "band_gap_with_spin_orbit_eV": 0.0, "states_at_fermi_level_with_spin_orbit_per_eV_per_atom": 0.49, "dimensions_of_bonding": 3, "is_polar": false, "nearest_neighbours_Å": {"Pd–Ag": 2.81, "Pd–Sb": 2.81}, "neighbours": {"Pd": "4 Ag at 2.81 Å, 4 Sb at 2.81 Å and 6 Pd at 3.25 Å", "Ag": "8 Pd at 2.81 Å and 6 Sb at 3.25 Å", "Sb": "8 Pd at 2.81 Å and 6 Ag at 3.25 Å"}, "lowest_mixture_of_other_formulas": [{"formula": "Pd2Sb", "space_group": "Cmc2_1", "share_of_atoms": 0.75, "formation_energy_eV_per_atom": -0.446, "structure_is_from": "the Materials Project"}, {"formula": "Ag", "share_of_atoms": 0.25}], "energy_above_that_mixture_meV_per_atom": 43}, "notes_on_the_results": {"notes": ["No lower state came from starting with parallel spins."]}, "run_times": {"relaxation_and_ground_state": ["The learned potential PET-MAD, first guess at the structure, which DFT may not use (4 atoms): 14 s on 4 vCPUs (AMD EPYC).", "r²SCAN single point, 4 runs (4 atoms): from 5 s (8×8×8 k-mesh, light settings) to 6 s (8×8×8 k-mesh, spin-polarised, light settings) on 4 vCPUs (AMD EPYC), summing to 22 s.", "r²SCAN relaxation, 2 runs (4 atoms, 5 steps): 7 s (8×8×8 k-mesh) and 12 s (15×15×15 k-mesh) on 4 vCPUs (AMD EPYC).", "r²SCAN single point with band energies (4 atoms, 9×9×9 k-mesh, bands at 108 k-points): 6 s on 4 vCPUs (AMD EPYC).", "r²SCAN single point with density of states (4 atoms, 2,000 k-points): 9 s on 4 vCPUs (AMD EPYC).", "r²SCAN+SOC single point with density of states (4 atoms, 2,000 k-points): 9 s on 16 vCPUs (AMD EPYC).", "Together these used 7.1 vCPU-minutes."]}}